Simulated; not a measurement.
{"formula": "YNiGa", "space_group": "Pnma", "property": "Bader charges", "method": {"name": "r²SCAN, with Bader's analysis of the density", "program": "our DFT code", "known_error": "In our tests on over 100 crystals, our DFT code's and VASP's mean charges of an element differed by 0.01 e in the median, and by about 0.3 e at most, in perchlorates, where our DFT code's match a calculation with all the electrons."}, "notes": ["A Bader charge is not an oxidation state: in a salt it's usually smaller, and in an alloy it also counts how the atoms share the space.", "Our own script averages the atoms' charges, and gives any maximum of the density on a bond between two like atoms of a non-metal or metalloid to those atoms.", "Electrons between the atoms, as in an electride, count as an atom's unless the density has a maximum there."], "caution": "The crystal's structure or ground state is in some doubt; see the notes after the results.", "structure": {"cell": {"a": 6.901, "b": 4.292, "c": 7.221}, "sites": [["Y", "4c", 0.0163, 0.25, 0.199], ["Ni", "4c", 0.298, 0.25, 0.9108], ["Ga", "4c", 0.182, 0.25, 0.582]], "relaxed_in": "r²SCAN", "starting_structure": "a calculated one from the Materials Project"}, "values": {"mean_charges_e": {"Y": 1.62, "Ni": -1.01, "Ga": -0.61}, "mean_basin_volumes_Å3": {"Y": 15.4, "Ni": 18.7, "Ga": 19.4}}, "ground_state": {"method": "r²SCAN", "program": "our DFT code", "energy_above_hull_meV_per_atom": 0, "magnetic_order": "none"}, "notes_on_the_results": {"notes": ["The remaining notes are on the crystal's structure and ground state.", "Learned potentials relaxed some other structures of this formula and put them higher, and DFT didn't calculate them, so one may still be lower."]}, "run_times": {"this_property": ["Our DFT code, r²SCAN single point with Bader charges (12 atoms, 400 k-points): 50 s on 4 vCPUs (AMD EPYC)."]}}